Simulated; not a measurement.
{"formula": "RbTlMoO4", "space_group": "P2_1/m", "property": "spin–orbit splittings at the band edges", "method": {"name": "r²SCAN with spin–orbit coupling", "program": "dft", "known_error": "In our tests on 11 semiconductors with no atom heavier than tellurium, r²SCAN's split-off energies were typically 5% under the measured ones (in Carrier and Wei, arXiv:cond-mat/0403409), while its gaps are usually too narrow, and its spin splittings have had only one test against measurement (Sakano et al., arXiv:1205.3005)."}, "notes": ["The bands, and so the gap, were made self-consistent with spin–orbit coupling, with no atom moved.", "The crystal has an inversion, which with time reversal keeps every level twofold, so no band's spins are split.", "Coordinates of k are in the reciprocal axes of the conventional cell.", "The remaining notes are on the crystal's structure and ground state.", "In a wide-gap oxide of Ti, V, Nb, Ta, Mo or W, the gap in r²SCAN is typically 0 to 15% below the measured edge of absorption, by our tests.", "With spin–orbit coupling a gap in r²SCAN is usually too narrow, so it needn't be nearer the real one than the gap without."], "structure": {"cell": {"a": 5.221, "b": 6.072, "c": 9.034, "beta": 97.37}, "sites": [["Rb", "2e", 0.127, 0.25, 0.1215], ["Tl", "2e", 0.7775, 0.25, 0.4783], ["Mo", "2e", 0.4504, 0.25, 0.783], ["O", "2e", 0.1166, 0.25, 0.7938], ["O", "2e", 0.6147, 0.25, 0.9649], ["O", "4f", 0.4634, 0.516, 0.3206]], "relaxed_in": "r²SCAN", "starting_structure": "a calculated one from the Alexandria database"}, "values": {"r²SCAN_gap_without_the_coupling_eV": 3.54, "r²SCAN_gap_with_the_coupling_eV": 3.42, "valence_top_at": "zone-boundary point k = (0, 0, 0.5)", "conduction_bottom_at": "near k = (0.5, 0.25, 0)", "valence_spin_splitting_meV": 0, "valence_spin_splitting_coefficient_α_eV_Å": 0, "conduction_spin_splitting_meV": 0, "conduction_spin_splitting_coefficient_α_eV_Å": 0}, "ground_state": {"method": "r²SCAN", "program": "dft", "energy_above_hull_meV_per_atom": 14, "magnetic_order": "none"}, "notes_on_the_results": {"notes": ["Without the coupling, neither edge is a threefold level that lies clear of the other bands, so no split-off energy is given."]}, "run_times": {"this_property": ["r²SCAN+SOC single point with band energies (14 atoms, 36 k-points, with a search for the band edges over many further k-points): 6 s on 16 vCPUs (AMD EPYC)."]}}